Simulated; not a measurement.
{"formula": "BaTaV2O8", "space_group": "P1", "property": "effective masses", "method": {"name": "r²SCAN+U without spin–orbit coupling or phonons, as the bare bands' conductivity masses, averaged over each edge's carriers at 300 K", "program": "The DFT code and BoltzTraP2 26.3.1"}, "notes": ["A carrier's mass is the harmonic mean over directions.", "The distance to the next band is the least at one k-point, among the states within 0.1 eV of the edge.", "The moments are held in their order, which a real crystal may have lost at 300 K. Another order, even of nearly the same energy, can halve or double a heavy mass.", "These masses can depend strongly on the U, and with the same U two codes differed by a quarter in one of our tests. Real carriers in such a crystal may hop as small polarons, which are left out.", "The remaining notes are on the crystal's structure and ground state.", "r²SCAN+U can choose the wrong magnetic order, or give one to a crystal that really has none.", "A U can give moments to a compound with one d electron that really has none, as it does the metal SrVO₃, and VO₂, whose ions really pair.", "With a U, an order of the d orbitals can distort a crystal far more than it really does."], "caution": "Some of these results are doubtful; see the notes after them.", "structure": {"cell": {"a": 5.544, "b": 5.61, "c": 7.212, "alpha": 89.59, "beta": 89.69, "gamma": 60.72}, "sites": [["Ba", "1a", 0, 0, 0], ["Ta", "1a", 0.9936, 0.9808, 0.4941], ["V", "1a", 0.3281, 0.3193, 0.2486], ["V", "1a", 0.6627, 0.6399, 0.7483], ["O", "1a", 0.1577, 0.1375, 0.3424], ["O", "1a", 0.1598, 0.6586, 0.3387], ["O", "1a", 0.3214, 0.8174, 0.6763], ["O", "1a", 0.3298, 0.278, 0.0215], ["O", "1a", 0.6605, 0.6214, 0.9756], ["O", "1a", 0.6774, 0.123, 0.3401], ["O", "1a", 0.8305, 0.303, 0.6701], ["O", "1a", 0.8384, 0.8119, 0.6832]], "relaxed_in": "r²SCAN+U (U = 1 eV on V)", "starting_structure": "a calculated one from the Alexandria database"}, "values": {"electron_mass_mₑ": 1.3, "electron_masses_by_direction_mₑ": {"at 11° from the normal to the ac plane": 0.74, "at 12° from a": 1.6, "along c": 2.7}, "electron_density_of_states_mass_mₑ": 1.3, "effective_density_of_conduction_states_at_300_K_per_cm3": 3.9e+19, "distance_to_the_next_conduction_band_of_its_spin_eV": 0.22, "hole_mass_mₑ": 8.4, "hole_masses_by_direction_mₑ": {"at 4° from a": 3.6, "at 5° from the normal to the ac plane": 24, "at 2° from the normal to the ab plane": 29}, "hole_density_of_states_mass_mₑ": 10, "effective_density_of_valence_states_at_300_K_per_cm3": 7.9e+20, "distance_to_the_next_valence_band_of_its_spin_eV": 2.5}, "ground_state": {"method": "r²SCAN+U", "program": "dft", "energy_above_hull_meV_per_atom": 70, "magnetic_order": "antiferromagnetic", "kind_of_order_is_decided_in_this_method": false}, "notes_on_the_results": {"notes": ["The gap of these bands, 0.66 eV, is well under HSE06's, 1.87, but HSE06 can overstate the gaps of such compounds, so either may be the nearer.", "The magnetic cell is twice as large as the crystal's primitive cell. That folds the bands, so the next band can be the same one, brought from another wavevector.", "The remaining notes are on the crystal's structure and ground state.", "The crystal's relaxation began in space group P-3m1 with 12 atoms in the primitive cell, and didn't keep that symmetry.", "Against the structure on which the magnetic orders were first compared, the lowest one's relaxation strains the crystal by up to 1.3% and shifts atoms by up to 0.20 Å."], "on_the_method": {"known_error": "We have no test on magnets or on bands as narrow as its holes', whose masses depend strongly on the functional and the U, and whose real carriers often hop as small polarons."}}, "run_times": {"this_property": ["r²SCAN+U single point with band energies, 5 runs (24 atoms, 240 k-points, spin-polarised): from 83 s (bands at 61 k-points) to 3.8 min (bands at 320 k-points) on 16 vCPUs (AMD EPYC), summing to 15 min.", "BoltzTraP2, band interpolation and Boltzmann transport (24 atoms, 8 bands, 583 irreducible k-points): 7 s on 4 vCPUs (AMD EPYC).", "Together these used 4.0 vCPU-hours."]}}